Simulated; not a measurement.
{"formula": "Sc6Ir7Al16", "space_group": "Fm-3m", "property": "surface energy and work function", "of": {"face": "(1 0 0)", "terminations": ["4 Al, with Sc at 0.51 Å beneath it as cut", "4 Al, with Sc4Ir3 at 1.48 Å beneath it as cut"]}, "method": {"name": "r²SCAN on a slab", "program": "dft", "known_error": "In our r²SCAN tests on four faces of Fe and Ni, work functions were 0.25 to 1.0 eV too low, and Fe's mean surface energy matched measurement; other magnets' are untested."}, "notes": ["The slab was started in the crystal's magnetic order, and no other was tried at the face.", "The surface stress is rough: in our test on one face of a metal, it went from 0.8 to 1.9 N/m with the mesh and the thickness.", "The cut breaks 15.8 Al–Al (2.75 Å), 15.8 Ir–Al (2.51 to 2.70 Å), 15.8 Sc–Al (2.95 to 2.97 Å), 5.3 Sc–Ir (3.12 Å) and 5.3 Sc–Sc (3.62 Å) bonds per nm², for the two new faces together.", "The slab's two sides differ, so its energy and stress are their means, and any pair of numbers is in the order of the terminations.", "The slab is bare and stoichiometric. A learned potential (PET-OMat) chose its cut and starting positions, from which r²SCAN relaxed it, with its middle held. A reconstruction may have been missed, and no other thickness was tried.", "The values leave out spin–orbit coupling."], "caution": "The crystal's structure or ground state is in some doubt; see the notes after the results.", "values": {"mean_surface_energy_J_per_m2": 1.87, "work_function_eV": [4.11, 3.85], "mean_tensile_surface_stress_averaged_over_directions_N_per_m": 1.0, "outer_atoms_move_out_from_slab_middle_A": [{"Al": -0.07}, {"Al": -0.25}]}, "structure": {"cell": {"a": 12.308}, "sites": [["Sc", "24e", 0.2921, 0, 0], ["Ir", "4a", 0, 0, 0], ["Ir", "24d", 0, 0.25, 0.25], ["Al", "32f", 0.12, 0.12, 0.12], ["Al", "32f", 0.3332, 0.3332, 0.3332]], "relaxed_in": "r²SCAN", "starting_structure": "a calculated one from the Materials Project", "slab": {"atoms": 58, "thickness_A": 12.3, "surface_cell": {"a": 8.7, "b": 8.7, "gamma": 90.0}}}, "ground_state": {"method": "r²SCAN", "program": "dft", "energy_above_hull_meV_per_atom": 6, "magnetic_order": "ferromagnetic", "kind_of_order_is_decided_in_this_method": false}, "notes_on_the_results": {"notes": ["Another cut of this face gives 1.91 J/m², as the mean of its two sides.", "The remaining notes are on the crystal's structure and ground state.", "The magnetic order is undecided, since the lowest states are too close to rank with confidence. DFT often gives a metal weak moments that the real one lacks, so this one's may not be real."]}, "run_times": {"this_property": ["The learned potential PET-OMat, first guess at the structure, which DFT may not use (29 atoms): 13 s on 4 vCPUs (AMD EPYC).", "The learned potential PET-OMat, screening and relaxations of candidate slabs, 4 runs: from 70 s (at most 96 atoms, 1 face) to 3.7 min (at most 174 atoms, 3 faces) on 16 vCPUs (AMD EPYC), summing to 8.3 min.", "r²SCAN relaxation in a fixed cell, 6 runs (spin-polarised, cell with vacuum): from 2.2 min (58 atoms, 25 k-points, 7 steps) to 14 min (87 atoms, 15 k-points, 7 steps) on 16 vCPUs (AMD EPYC), summing to 38 min.", "r²SCAN single point, 8 runs (spin-polarised): from 2.2 min (58 atoms, 49 k-points, cell with vacuum) to 19 min (87 atoms, 35 k-points, cell with vacuum) on 16 vCPUs (AMD EPYC), summing to 53 min.", "Together these used 27 vCPU-hours.", "These runs were for 5 cuts of its faces together."]}}